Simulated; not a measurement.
{"formula": "Y2RhSi3", "space_group": "P6_3/mmc", "property": "surface energy and work function", "of": {"face": "(1 0 -1 1)", "termination": "3 Si, with Rh at 0.15 Å and 4 Y at 0.40 Å beneath it as cut"}, "method": {"name": "r²SCAN on a slab", "program": "dft", "known_error": "In our r²SCAN tests, work functions were 0.2 eV too low on average and up to 0.7 (37 faces of 16 crystals), and five elements' mean surface energies within 21% of measurement; compounds' are untested."}, "notes": ["The surface stress is rough: in our test on one face of a metal, it went from 0.8 to 1.9 N/m with the mesh and the thickness.", "The cut breaks 20.8 Y–Si (3.04 to 3.12 Å), 6.9 Y–Rh (3.16 Å), 2.3 Rh–Si (2.35 Å) and 2.3 Si–Si (2.36 Å) bonds per nm², for the two new faces together.", "The slab is bare and stoichiometric. A learned potential (PET-OMat) chose its cut and starting positions, from which r²SCAN relaxed it. A reconstruction may have been missed, and no other thickness was tried."], "values": {"surface_energy_J_per_m2": 1.36, "work_function_eV": 3.8, "tensile_surface_stress_averaged_over_directions_N_per_m": 1.0, "outer_atoms_move_out_from_slab_middle_A": {"Si": -0.04}}, "structure": {"cell": {"a": 8.139, "c": 7.965}, "sites": [["Y", "2b", 0, 0, 0.25], ["Y", "6h", 0.4927, 0.9854, 0.25], ["Rh", "4f", "1/3", "2/3", 0.5282], ["Si", "12k", 0.1672, 0.3344, 0.5001]], "relaxed_in": "r²SCAN", "starting_structure": "a calculated one from the Materials Project", "slab": {"atoms": 48, "thickness_A": 10.6, "surface_cell": {"a": 8.14, "b": 11.39, "gamma": 69.1}}}, "ground_state": {"method": "r²SCAN", "program": "dft", "energy_above_hull_meV_per_atom": 0, "magnetic_order": "none"}, "notes_on_the_results": {"notes": ["Another cut of this face gives 1.36 J/m²."]}, "run_times": {"this_property": ["The learned potential PET-OMat, first guess at the structure, which DFT may not use (24 atoms): 12 s on 4 vCPUs (AMD EPYC).", "The learned potential PET-OMat, screening and relaxations of candidate slabs, 4 runs: from 62 s (at most 112 atoms, 1 face) to 4.0 min (at most 112 atoms, 9 faces) on 16 vCPUs (AMD EPYC), summing to 9.2 min.", "r²SCAN relaxation in a fixed cell, 6 runs (48 atoms, 25 k-points, cell with vacuum): from 33 s (5 steps) to 73 s (6 steps) on 16 vCPUs (AMD EPYC), summing to 5.7 min.", "r²SCAN single point, 9 runs: from 13 s (24 atoms, 441 k-points) to 1.9 min (24 atoms, 637 k-points) on 16 vCPUs (AMD EPYC), summing to 7.3 min.", "Together these used 5.9 vCPU-hours.", "These runs were for 6 cuts of its faces together."]}}